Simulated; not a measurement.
{"formula": "CoCr2O4", "space_group": "Fd-3m", "property": "the electronic and static permittivities, Born charges and optical vibrations at Γ", "method": {"name": "the dielectric response, starting from the crystal as relaxed in r²SCANh", "program": "our DFT code", "run_in": "r²SCAN, with HSE06's ε∞", "as_run": ["A magnet's response isn't set up here in r²SCANh, so the crystal was relaxed again in r²SCAN. Its cell is then 0.1% larger, and its gap on the k-mesh is 1.68 eV."], "in_general": "Perturbation theory gives the electronic permittivity and, except in most magnets, the Born charges. Where it can't take the ground state's functional, another stands in. Harmonic vibrations give the ions' part. Against measurements, r²SCAN's electronic permittivity was typically 5% off (HSE06's 2%), at worst 31% high or 66% low, and the top frequency 3%. Across 120 crystals, r²SCAN's static permittivity was typically 4% off below 20, and 21% above. Our DFT code gives the electrons' response and force constants. A repeat uses VASP. Our own scripts take slopes where runs give only forces or Berry phases, impose symmetry and sum rules, find the modes, and apply Gonze and Lee's formulas.", "caveats": ["Our DFT code calculated the vibrations at Γ and the Born charges in r²SCAN, from the forces and the Berry phases with atoms moved, for the relaxed crystal, in its magnetic order. Perturbation theory here doesn't take that functional with spin, so the electronic permittivity is HSE06's, on the same structure. In our tests HSE06's electronic permittivity was 5% below the measured one in MnO, and 7 to 25% below PBEsol+U's in four oxides."]}, "notes": ["A magnet's response isn't set up here in r²SCANh, so the crystal was relaxed again in r²SCAN. Its cell is then 0.1% larger, and its gap on the k-mesh is 1.68 eV.", "Our DFT code calculated the vibrations at Γ and the Born charges in r²SCAN, from the forces and the Berry phases with atoms moved, for the relaxed crystal, in its magnetic order. Perturbation theory here doesn't take that functional with spin, so the electronic permittivity is HSE06's, on the same structure. In our tests HSE06's electronic permittivity was 5% below the measured one in MnO, and 7 to 25% below PBEsol+U's in four oxides."], "structure": {"origin_choice": 2, "cell": {"a": 8.313}, "sites": [["Co", "8a", 0.125, 0.125, 0.125], ["Cr", "16d", 0.5, 0.5, 0.5], ["O", "32e", 0.2617, 0.2617, 0.2617]], "relaxed_in": "r²SCANh", "starting_structure": "a measured one from the Crystallography Open Database"}, "values": {"electronic_permittivity": "4.72 (in HSE06, on the structure from r²SCAN)", "static_permittivity": 10.4, "refractive_index": "2.174 (in HSE06, on the structure from r²SCAN)", "birefringence": "0 (in HSE06, on the structure from r²SCAN)", "lowest_optical_vibration_at_Γ_in_cm⁻¹": "194 (in r²SCAN)", "highest_vibration_at_Γ_without_the_longitudinal_shift_in_cm⁻¹": "671 (in r²SCAN)", "highest_vibration_at_Γ_with_the_longitudinal_shift_in_cm⁻¹": 713}, "notes_on_the_results": {"notes": ["Electronic permittivity ε∞, with the ions held: 4.72. Well below the gap and above the vibrations, the mean gives a refractive index of 2.174.", "Born charges in e, as means over directions: Co +2.39, Cr +3.25 (principal values +2.79, +2.79 and +4.19), O −2.23.", "Static permittivity, with the ions free and the cell held: 10.4. Of the 5.72 that the ions add to the mean, 4.02 comes from the vibration at 469 cm⁻¹ (kinetic energy 67% O and 33% Cr), 0.72 from that at 584 cm⁻¹ (80% O and 18% Cr) and 0.67 from that at 209 cm⁻¹ (60% Co, 27% Cr and 13% O). The polar vibrations' mean frequency, weighted by what each adds and taken over inverse squares, is 389 cm⁻¹.", "Optical vibrations at Γ, without the longitudinal shift, in cm⁻¹: 194 (×3), 199 (×3), 209* (×3), 321 (×2), 392* (×3), 427 (×3), 444 (×3), 453 (×2), 469* (×3), 484 (×2), 499, 505 (×3), 584* (×3), 593 (×3), 641, 671. Those marked * are infrared-active. The lowest one's kinetic energy is 94% Co, and the highest one's 100% O. With the field that a long polar wave brings, the highest frequency in any direction is 713 cm⁻¹, and that vibration's kinetic energy is 72% O and 25% Cr.", "For comparison, the crystal was relaxed again and calculated wholly in PBEsol, with a U of 3.32 eV on Co and 2.8 eV on Cr. Its volume there is 0.3% larger. That gives a mean electronic permittivity of 6.08 and a static one of 11.2, with the lowest vibration at 192 cm⁻¹."]}, "run_times": {"this_calculation": ["Our DFT code, r²SCAN relaxation (14 atoms, 4×4×4 k-mesh, spin-polarised, 4 steps): 20 s on 4 vCPUs (AMD EPYC).", "Our DFT code, r²SCAN single point (14 atoms, 7×7×7 k-mesh, spin-polarised): 61 s on 4 vCPUs (AMD EPYC).", "Our DFT code, r²SCAN single point with band energies (14 atoms, 7×7×7 k-mesh, bands at 34 k-points, spin-polarised): 8 s on 16 vCPUs (AMD EPYC).", "Our DFT code, r²SCAN single point with band energies, 2 runs (14 atoms, 7×7×7 k-mesh, spin-polarised): 32 s (bands at 6 k-points) and 39 s (bands at 20 k-points) on 4 vCPUs (AMD EPYC).", "Our DFT code, r²SCAN finite-difference Γ-point phonons with their ground state (14 atoms, 5×5×5 k-mesh, spin-polarised): 56 s on 16 vCPUs (AMD EPYC).", "Our DFT code, r²SCAN single point with Berry-phase polarisation, 5 runs (14 atoms, 5×5×5 k-mesh, spin-polarised): 86 s to 4.1 min each on 4 vCPUs (AMD EPYC), summing to 16 min.", "Our DFT code, HSE06 single point (14 atoms, 3×3×3 k-mesh, spin-polarised): 31 s on 16 vCPUs (Intel Xeon).", "Our DFT code, HSE06 DFPT permittivity and Born charges with their ground state (14 atoms, 3×3×3 k-mesh, spin-polarised): 70 s on 16 vCPUs (AMD EPYC).", "Our DFT code, PBEsol+U single point, 5 runs (14 atoms, spin-polarised): from 9 s (4×4×4 k-mesh) to 39 s (7×7×7 k-mesh) on 4 vCPUs (AMD EPYC), summing to 86 s.", "Our DFT code, PBEsol+U search for the lowest filling of the orbitals, 2 runs (14 atoms, 16 k-points, spin-polarised, light settings): 7 to 11 s each on 4 vCPUs (AMD EPYC).", "Our DFT code, PBEsol+U relaxation (14 atoms, 4×4×4 k-mesh, spin-polarised, 4 steps): 69 s on 4 vCPUs (AMD EPYC).", "Our DFT code, PBEsol+U single point with band energies, 4 runs (14 atoms, 7×7×7 k-mesh, spin-polarised): from 25 s (bands at 15 k-points) to 37 s (bands at 34 k-points) on 4 vCPUs (AMD EPYC), summing to 2.1 min.", "Our DFT code, PBEsol+U DFPT Γ-point phonons, permittivity and Born charges with their ground state (14 atoms, 5×5×5 k-mesh, spin-polarised): 1.9 min on 16 vCPUs (AMD EPYC).", "Together these used 2.8 vCPU-hours."]}}